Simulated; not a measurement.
{"formula": "CaAgScF6", "space_group": "P4_2nm", "property": "dielectric response", "method": {"name": "r²SCAN perturbation theory, at 0 K", "program": "dft", "known_error": "In our tests against measurements, in r²SCAN, electronic permittivities under 5, in transition metals' compounds, were typically 10% off (4 crystals), and static ones under 20 were 4% off (85, mostly measured at room temperature)."}, "notes": ["The indices and the reflectance, at normal incidence, hold well below the gap and above the vibrations, and the polarisability is by Clausius and Mossotti's relation. A single permittivity is a mean over directions, and the single index and the reflectance follow from the mean electronic permittivity. The principal indices are listed lowest first, and the birefringence is their spread.", "Tensors have x along a and y in the plane of a and b, and a Born tensor is that of the atom at its site's listed position, with a row for each direction of the field. An element's sites are numbered in the structure's order.", "The listed frequencies are harmonic, at Γ and transverse, with each degenerate set given once. Stability away from Γ wasn't calculated.", "The static permittivity is for a cell that keeps its shape, so it leaves out any part from a piezoelectric strain.", "The remaining notes are on the crystal's structure and ground state.", "r²SCAN puts Cu's and Ag's filled d levels too high, so such a compound's gap is typically 1 to 2 eV too narrow, and can close."], "caution": "Some of these results are doubtful; see the notes after them.", "structure": {"cell": {"a": 5.17, "c": 10.36}, "sites": [["Ag", "2a", 0, 0, 0], ["Ca", "2a", 0, 0, 0.3291], ["Sc", "2a", 0, 0, 0.6652], ["F", "4c", 0.1759, 0.1759, 0.5127], ["F", "4c", 0.196, 0.196, 0.8029], ["F", "4c", 0.2245, 0.2245, 0.1786]], "relaxed_in": "r²SCAN", "starting_structure": "a calculated one from the Alexandria database"}, "values": {"static_permittivity": 7.22, "electronic_permittivity": 2.31, "ionic_permittivity": 4.91, "refractive_index": 1.52, "principal_refractive_indices": [1.51, 1.51, 1.538], "birefringence": 0.029, "reflectance_below_the_gap": 0.042, "electronic_polarisability_Å3_per_formula_unit": 10.0, "static_permittivity_tensor": [[7.61, 0, 0], [0, 7.61, 0], [0, 0, 6.44]], "electronic_permittivity_tensor": [[2.28, 0, 0], [0, 2.28, 0], [0, 0, 2.37]], "born_charges_e": [{"site": "Ag", "mean": 1.32, "tensor": [[1.29, -0.14, 0], [-0.14, 1.29, 0], [0, 0, 1.39]]}, {"site": "Ca", "mean": 2.45, "tensor": [[2.37, -0.14, 0], [-0.14, 2.37, 0], [0, 0, 2.61]]}, {"site": "Sc", "mean": 3.6, "tensor": [[3.52, -0.2, 0], [-0.2, 3.52, 0], [0, 0, 3.75]]}, {"site": "F1", "mean": -1.21, "tensor": [[-1.09, -0.41, 0.22], [-0.41, -1.09, 0.22], [0.17, 0.17, -1.45]]}, {"site": "F2", "mean": -1.24, "tensor": [[-1.16, -0.46, -0.21], [-0.46, -1.16, -0.21], [-0.23, -0.23, -1.39]]}, {"site": "F3", "mean": -1.24, "tensor": [[-1.34, -0.65, 0.06], [-0.65, -1.34, 0.06], [0.02, 0.02, -1.03]]}], "infrared_active_frequencies_cm-1": [38, 58, 95, 115, 126, 150, 168, 190, 230, 238, 255, 263, 280, 297, 301, 343, 381, 393, 432, 436, 446, 515], "permittivity_that_each_adds": [0.0, 0.15, 1.26, 0.24, 0.21, 0.0, 0.4, 0.12, 0.05, 0.17, 0.15, 0.47, 0.26, 0.0, 0.02, 0.24, 0.03, 0.0, 0.88, 0.0, 0.23, 0.01], "other_optical_frequencies_cm-1": [28, 56, 74, 111, 133, 167, 193, 224, 230, 257, 320, 386, 399, 509, 560], "highest_polar_longitudinal_frequency_cm-1": 564}, "ground_state": {"method": "r²SCAN", "program": "dft", "energy_above_hull_meV_per_atom": 41, "magnetic_order": "none"}, "notes_on_the_results": {"notes": ["Of the 4.91 that the ions add to the mean permittivity, 1.26 comes from the vibration at 95 cm⁻¹ (kinetic energy 51% Ag and 39% F), 0.88 from that at 432 cm⁻¹ (64% F and 34% Sc) and 0.47 from that at 263 cm⁻¹ (74% F and 23% Ca). The lowest vibration that adds 0.1 or more is at 58 cm⁻¹ (55% F, 22% Sc and 21% Ca), and adds 0.15. The polar vibrations' mean frequency, weighted by what each adds and taken over inverse squares, is 138 cm⁻¹.", "The lowest optical vibration's kinetic energy is 100% F, and the highest one's 62% F and 33% Sc.", "The lowest vibration at Γ, at 28 cm⁻¹, is too near zero to tell whether the crystal would distort."]}, "run_times": {"this_property": ["r²SCAN DFPT Γ-point phonons, permittivity and Born charges with their ground state (18 atoms, 75 k-points, further k-points of its own for the field's response): 99 s on 16 vCPUs (Intel Xeon)."]}}